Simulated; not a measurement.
{"formula": "Ag2CdGeSe4", "space_group": "I-42m", "property": "point defect", "of": {"defect": "Ag vacancy"}, "method": {"name": "HSE06 supercell at one k-point, with the atoms held where r²SCAN+rVV10 left them after a search in PBEsol, and corrected for its size", "program": "VASP 6.6.1, with our DFT code for the band gap and the permittivities, and pydefect 0.10.1 for the correction", "known_error": "This sort of defect wasn't checked systematically, but donors' levels deeper than 0.1 eV were 0.3 eV from measured ones on average, and anion vacancies' 0.5 eV."}, "notes": ["Charges from +1 to −1 were calculated, in a supercell of 48 atoms whose images lie 11.1 Å apart. There, at one mean-value k-point, away from Γ, VASP relaxed eight defect structures with PBEsol, and then, with r²SCAN+rVV10, the best at each charge that the defect held. A relaxation stops, often at its first step in the second functional, once it is predicted to gain under 4 meV more in the first or 8 meV in the second, and that gain is counted. One that runs out of steps may have up to 50 meV left. The size correction (after Kumagai and Oba) uses a static permittivity of 10.2 to 11.7 by axis, from our DFT code's perturbation theory with r²SCAN. That functional gives this crystal a direct gap of only 0.32 eV, so the permittivity is a rough one, from a coarse k-mesh that avoids the points of high symmetry.", "A shallow level's depth isn't the hybrid's own, since the model takes its mass and permittivity from the study in r²SCAN.", "The remaining notes are on the crystal's structure and ground state.", "r²SCAN+rVV10 puts Cu's and Ag's filled d levels too high, so such a compound's gap is typically 0.6 to 1.1 eV too narrow, and can close."], "values": {"host_band_gap_eV": 0.88, "stable_charges": [0, -1], "transition_levels": [{"charges": "0/-1", "above_valence_band_eV": 0.05, "below_conduction_band_eV": 0.82, "kind": "shallow acceptor"}]}, "structure": {"cell": {"a": 5.856, "c": 12.126}, "sites": [["Ag", "4d", 0, 0.5, 0.25], ["Cd", "2a", 0, 0, 0], ["Ge", "2b", 0, 0, 0.5], ["Se", "8i", 0.2286, 0.2286, 0.3812]], "relaxed_in": "r²SCAN+rVV10", "starting_structure": "a calculated one, made by putting other elements into a structure from the Materials Project or the Crystallography Open Database and relaxing it with the learned potential PET-OMat"}, "ground_state": {"method": "r²SCAN+rVV10", "program": "our DFT code", "energy_above_hull_meV_per_atom": 21, "magnetic_order": "none"}, "notes_on_the_results": {"notes": ["VASP then ran HSE06 on three of the defect's structures and on the perfect cell, with the atoms held. Those are the states that were stable in r²SCAN or might become so, and the hybrid hasn't tested any other charge. The valence-band top is the perfect cell's highest level, moved by r²SCAN's step from its k-point to the true top, and the gap of 0.9 eV is HSE06's by our DFT code.", "As the Fermi level rises through the gap, the defect's charge goes from 0 to −1. (0/−1) is shallow: no deeper state of its hole was found, and a hydrogen-like model with a calculated band mass of 0.49 free-electron masses binds it by roughly 0.053 eV. No positive state was found to be stable in the gap (though the crossing (+1/−1) lies only 0.13 eV inside the valence band).", "Counting from the valence-band top, the study from r²SCAN+rVV10's energies, in the same gap, has (0/−1) shallow, about 0.053 eV from the valence-band top by a hydrogen-like model.", "At a charge of −1, its 4 nearest Se (at first 2.62 Å away) move about 0.25 Å inwards."]}, "run_times": {"this_property": ["Our DFT code, r²SCAN single point, 2 runs (8 atoms): 10 s (75 k-points) and 18 s (200 k-points) on 4 vCPUs (AMD EPYC).", "Our DFT code, r²SCAN single point with band energies, 3 runs (8 atoms): from 12 s (147 k-points, bands at 3 k-points) to 26 s (147 k-points, bands at 70 k-points) on 4 vCPUs (AMD EPYC), summing to 50 s.", "Our DFT code, HSE06 single point with band energies (8 atoms, 75 k-points, bands at 1 k-point): 52 s on 16 vCPUs (AMD EPYC).", "Our DFT code, HSE06 single point (8 atoms, 75 k-points): 32 s on 16 vCPUs (AMD EPYC).", "Our DFT code, r²SCAN DFPT permittivity and Born charges with their ground state (8 atoms, 75 k-points): 15 min on 4 vCPUs (AMD EPYC).", "Our DFT code, r²SCAN DFPT Γ-point phonons with their ground state (8 atoms, 75 k-points): 15 min on 16 vCPUs (AMD EPYC).", "pydefect, finite-size charge corrections, 10 runs: 2 to 3 s each on 4 vCPUs (AMD EPYC), summing to 23 s.", "Its runs, timed or not, include those on the perfect crystal, and the semilocal search for the defect's structures."]}}